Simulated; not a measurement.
{"film": "amorphous In–Ga–Zn oxide (In:Ga:Zn = 2:3:1)", "defect": "one added H", "series": "Added H atoms in amorphous In–Ga–Zn oxide (In:Ga:Zn = 2:3:1), from site to site", "method": "Plane-wave PAW DFT in our DFT code, at the one k-point (¼, ¼, ¼) and at the film's own fixed lattice. r²SCAN found the structures, with the middle of a smooth cutoff at 330 eV in the searches and then at 540 eV. HSE06, DD-PBE0 and HISS are single points at those structures, at 510 eV. DD-PBE0 has 1/ε∞ = 0.282 of exact exchange, by the film's calculated ε∞, and HISS is a double range-separated hybrid. An even number of electrons was relaxed without spin, and then tested for a lower magnetic state in r²SCAN, but in the hybrids only at saddles with a narrow gap. \"HSE06, relaxed\" is no single point, but has each structure converged again in HSE06. At each charge DFT relaxed starting structures about the site, and for a full shell that stayed there a learned potential proposed more. The lowest form at the site was taken, which needn't be the lowest in the cell. Where hops were searched, it then settled, step by step, into any lower minimum that it reaches with its electrons kept, either over less than 0.2 eV or, if that minimum is no hop away, by a way no higher than its lowest hop. Values are for the settled form unless they say otherwise. H was searched throughout one sphere, of radius 3.5 Å about an O, so its forms lie at different places. At +1 it's a hydroxyl. At −1 it was searched as H⁻ on metal, and separately as a hydroxyl beside two electrons that metals trap within 4.2 Å of the H, and a level takes the lower of those in each method unless it says otherwise. That second search mostly began by drawing two metals together as the O between them made way. It had no learned potential, hops or settling, so how fast its form arises is unknown, and charge 0 wasn't started from it. A formation energy has the Fermi level at the conduction edge, counts O from ½O₂ and H from ½H₂ at rest, and has Kumagai and Oba's correction for a charge's images. A level (q/q′) is the Fermi level at which those charges tie. Levels are counted from the same method's conduction edge in the perfect cell, with its atoms at rest, so a negative one is in the gap and a positive one in the band. That edge is at Γ, from a 2×2×2 mesh. Electrons that spread over more than a quarter of the atoms are the band's, and give no value. Atoms' shares and charges, lengths and harmonic wavenumbers are r²SCAN's. A free energy adds the ideal gas and three modes for each atom that comes or goes, and no other change in the film's vibrations or edges. To see whether the glass itself had relaxed, each full shell's form was undone, with any missing O put back in the best of up to 25 holes. A form one hop away wasn't, and may include such a gain. It's the end of one of the lowest few hops, and others may end lower. In, Ga and Zn count as bonded to O within 2.65, 2.35 and 2.5 Å, and to H within 2.45, 2.2 and 2.25. A bond to O is broken or made if it passes that by 0.15 Å on both sides. Coordinates are in Å from the O, the vacant site, the H or the middle of two H.", "film's_making": "The film is modelled by 8 cubic, periodic and stoichiometric cells of 174 atoms, with no surface and no hydrogen of their own. A learned potential cooled each from a melt, at 10 K/ps from 1,900 to 700 K, at no pressure. r²SCAN relaxed the cells to zero pressure, though a cube keeps a shear stress of about 1 GPa, and aged them: it put a vacancy (neutral, and +2) or a proton at each O, or a hydride beside each metal atom, relaxed, undid that and relaxed again, and kept any form that was over 0.04 eV lower with no O–O or metal–metal bond. A wider search can still find lower ones. A sputtered or ALD film isn't made so, and its structure may differ.", "known_errors": "At 34 sites r²SCAN's search was repeated with twice the effort and another seed. Of their 60 forms, 49 kept their energy within 0.05 eV. Seven came out lower, by up to 0.4 eV (about 30% of r²SCAN's gap), and four higher, by up to 0.75. Forms in five compositions were relaxed again in cells eight times as large, in r²SCAN at the lower cutoff and with no new search. Some bare vacancies then gave their electrons to the band, and fell by 0.4 to 1.5 eV (30% of r²SCAN's gap or more), so the small cell can hold forms that a film wouldn't. They were all three neutral ones whose filled level lay within 0.3 eV of the conduction edge, three of 13 from there to 0.7, and seven of nine at +1 within 0.6, but none of 13 deeper forms. With electrons kept at the defect, 39 levels moved by 0.05 eV (root mean square; 4% of that gap), and 81 formation energies by 0.06, but 20 others, in which more than five atoms move over 0.5 Å, by 0.18 (15%). At the same structures, 16 r²SCAN levels differed in VASP by 0.04 eV, and 40 formation energies by 0.07 (root mean squares; 3 and 5% of the gap). From each method's conduction edge, 29 levels lay on average 0.57 eV higher in r²SCAN than in the RPA with G₀W₀'s edge, and 0.40 higher in HSE06 (19 and 14% of G₀W₀'s gap). DD-PBE0's and HISS's differed from the RPA's by 2 and 5% of it (root mean squares), though their gaps are 17% wider. Those tests were made before the hydroxyl was searched at −1. With about twice the starts its energy stayed within 0.05 eV at 17 of 24 sites, fell at six, by up to 0.3 eV (about 25% of r²SCAN's gap), and rose at one, by 0.4. A site then also starts from the whole cell's other minima, which lowered about one in eight, by a median of 0.3 eV and up to 1.2. Others may be missed by as much. In cells eight times as large, 20 forms with two electrons trapped beside one H were relaxed again too. Five of the nine whose filled level lay over r²SCAN's conduction edge or within 0.3 eV of it gave them to the band, but none of 11 deeper ones. With their electrons kept, their levels moved by 0.05 eV (root mean square; 3% of r²SCAN's gap). With the hydroxyl, 13 r²SCAN levels differed in VASP by 0.02 eV (2% of the gap), and 11 lay on average 0.57 eV over the RPA's, HSE06's 0.36 over, DD-PBE0's 0.04 under and HISS's 0.06 over (19, 12, 1 and 2% of G₀W₀'s gap). The correction for images puts its whole charge at the H, which by a model of two point charges lowers its level by about 0.02 eV.", "lab_check": "We found no measured thermodynamic level or formation energy of this defect in an amorphous film, so those and their trends with composition are unchecked. r²SCAN and HSE06 make H a shallow donor in crystalline ZnO, In₂O₃ and β-Ga₂O₃, as H or muonium is observed to be, while DD-PBE0 and HISS put its (+1/−1) level 0.3 eV under β-Ga₂O₃'s conduction edge. In dense amorphous InGaZnO₄ each method makes the lowest H⁺ stabler than the lowest H⁻ up to the conduction edge, in all eight cells, and in HSE06 no neutral atom was stable at any of 58 sites, as measured carriers and muons imply. A hydroxyl beside two trapped electrons, which was searched after that check, is stabler than the cell's lowest H⁺ at the edge in one of them in DD-PBE0 and HISS, and in none in r²SCAN or HSE06. With no bar set, H⁻'s filled level there (at the 50 or so sites where it stood out from the valence band) was on average 27% shallower in HSE06 than a measured state that grows with H but may be OH's, and 3 to 6% deeper in HISS and DD-PBE0. Five of hydrogen's harmonic wavenumbers in crystalline ZnO and In₂O₃ were 5.3% from measured ones in r²SCAN (root mean square, with the stretches' anharmonicity taken out), which just misses our bar of 5%. HSE06's gap of amorphous InGaZnO₄ is 21% under measured ones, and DD-PBE0's and HISS's are 8 to 9% over.", "cell": {"atoms": "In24 Ga36 Zn12 O102", "side_Å": 13.13, "film's_density_g/cm³": 5.81}, "site": "cell 6, site 116, an O that was chosen at random, apart from its cell's others", "cell's_gap_eV": {"r²SCAN": 1.62, "HSE06": 2.73, "DD-PBE0": 3.75, "HISS": 3.71, "HSE06, relaxed": 2.79}, "calculated_static_permittivity_in_the_correction": 12.9, "charges": [{"charge": "+1", "starting_structures": "59, of which 16 went to another place or bonding", "hydrogen_is": "a hydroxyl", "hydrogen": [{"nearest_O_Å": 0.974, "next_O_Å": 2.02, "between_those_O_Å": 2.78, "nearest_O's_metals": "In at 2.20 Å (6 O), In at 2.22 Å (6 O)", "Bader_charge_e": 0.6}], "from_the_chosen_site_Å": 3.23, "film's_change": {"furthest_move": "Ga by 1.27 Å", "move_over_0.5_Å": "1 Ga", "bonds_broken": "1 Ga–O", "bonds_made": "1 Ga–O"}, "atoms_within_3.5_Å_xyz": "H 0.00 0.00 0.00; O 0.08 -0.59 0.77; O 0.18 -0.32 -1.99; Ga 0.59 -2.07 -1.50; In 2.21 -0.98 1.10; In -1.65 -1.98 0.66; O -2.42 -1.21 -1.25; O 3.07 0.48 -0.18; Zn -1.68 -0.24 -2.71; O 2.22 -2.24 -0.63; O 1.61 2.65 0.89; Ga 0.90 1.97 2.41; O 1.64 0.29 2.87; O -0.34 -3.29 -0.37; O -2.63 -0.80 2.02; O -0.89 2.11 2.59", "H's_wavenumbers_cm⁻¹": [3609, 976, 651], "formation_energy_eV": {"r²SCAN": -0.81, "HSE06": -0.55, "DD-PBE0": -0.13, "HISS": -0.19, "HSE06, relaxed": -0.51}, "of_which_the_images'_correction_in_r²SCAN_eV": 0.09, "to_add_for_a_free_energy_eV": {"for its H, against 0.05 bar of H₂": {"100 °C": 0.44}}}, {"charge": "0", "searched_without": "any start from the hydroxyl beside trapped electrons, which with one electron may be a form too, and the lowest", "starting_structures": "2, of which 1 trapped their charge elsewhere in the film and 1 gave electrons to the conduction band", "no_form": "r²SCAN found none here, and the hybrids weren't tried."}, {"charge": "−1", "searched_as": "H⁻ on metal", "starting_structures": "45, of which 4 went to another place or bonding and 3 gave electrons to the conduction band", "hydrogen_is": "H on metal", "hydrogen": [{"nearest_O_Å": 2.672, "its_metals": "In at 1.74 Å (4 O)", "Bader_charge_e": -0.36}], "from_the_chosen_site_Å": 3.02, "film's_change": {"furthest_move": "O by 1.11 Å", "move_over_0.5_Å": "3 O, 2 Ga, 2 Zn and 1 In", "bonds_broken": "3 In–O, 2 Ga–O and 2 Zn–O", "bonds_made": "2 Ga–O and 2 Zn–O"}, "atoms_within_3.5_Å_xyz": "H 0.00 0.00 0.00; In 0.59 0.90 -1.36; O 2.33 1.27 0.33; Zn 1.79 0.36 1.96; O -0.72 -0.04 -2.74; Zn -1.68 -1.42 -1.89; O -0.89 -2.67 -0.72; O 0.01 0.38 2.99; O 2.20 -1.57 1.50; Ga -1.39 -0.86 2.85; O -0.60 -2.38 2.23; O -0.11 2.83 -1.77; O -2.79 -0.10 1.89", "H's_wavenumbers_cm⁻¹": [1709, 670, 395], "highest_filled_Kohn–Sham_level_with_over_8%_on_H,_where_near_or_over_the_valence_edge_eV": {"r²SCAN": -1.65, "HSE06": -2.52, "DD-PBE0": -3.5, "HISS": -3.33, "HSE06, relaxed": -2.62}, "formation_energy_eV": {"r²SCAN": 0.26, "HSE06": -0.12, "HSE06, relaxed": -0.15}, "of_which_the_images'_correction_in_r²SCAN_eV": 0.07, "a_lower_form_one_hop_away": {"hop": "from H on metal to a hydroxyl", "barrier_in_r²SCAN_eV": 2.17, "formation_energy_eV": {"r²SCAN": 0.01, "HSE06": -0.44, "DD-PBE0": -0.9, "HISS": -0.93, "HSE06, relaxed": -0.49}}}, {"charge": "−1", "searched_as": "a hydroxyl beside two trapped electrons", "starting_structures": "95, of which 24 gave electrons to the conduction band, 30 went to another place or bonding and 7 trapped their charge elsewhere in the film", "hydrogen_is": "a hydroxyl", "hydrogen": [{"nearest_O_Å": 0.968, "next_O_Å": 2.14, "between_those_O_Å": 2.9, "nearest_O's_metals": "Zn at 2.05 Å (4 O), In at 2.16 Å (4 O)", "Bader_charge_e": 0.57}], "trapped_electrons": {"in_a_bond_whose_level_is_mixed_with_r²SCAN's_highest_valence_state,_or_lies_under_it": "In with 4 O (and gains 0.42 e), Ga with 3 O (and gains 0.75 e)", "closest_of_those_metals": "In–Ga at 2.80 Å, against 3.43 in the perfect film"}, "from_the_chosen_site_Å": 2.16, "film's_change": {"furthest_move": "O by 3.31 Å", "move_over_0.5_Å": "1 O, 1 Ga and 1 Zn", "bonds_broken": "2 In–O, 2 Ga–O and 2 Zn–O", "bonds_made": "1 Ga–O and 2 Zn–O"}, "atoms_within_3.5_Å_xyz": "H 0.00 0.00 0.00; O -0.45 0.84 -0.17; O 1.58 -0.62 1.30; Zn -2.00 0.08 -1.29; O -1.54 -1.71 -0.80; Zn 1.17 1.38 1.73; In 0.49 1.79 -1.87; O -1.16 -1.44 2.12; Ga 0.57 -2.01 1.96; O 1.85 2.24 0.08; O -1.27 0.98 -2.78; O -0.54 1.35 2.88; Ga -1.87 -2.57 0.76; Ga -1.93 0.09 2.74; Ga 3.06 -1.33 0.49", "H's_wavenumbers_cm⁻¹": [3707, 829, 733], "trapped_electrons'_Kohn–Sham_level_eV": {"HSE06": -1.96, "DD-PBE0": -2.89, "HISS": -2.6, "HSE06, relaxed": -2.04}, "formation_energy_eV": {"r²SCAN": 0.25, "HSE06": -0.13, "DD-PBE0": -0.61, "HISS": -0.7, "HSE06, relaxed": -0.17}, "of_which_the_images'_correction_in_r²SCAN_eV": 0.1, "to_add_for_a_free_energy_eV": {"for its H, against 0.05 bar of H₂": {"100 °C": 0.44}}, "relaxed_at_+1,_in_r²SCAN_at_the_lower_cutoff": {"over_the_form_given_at_+1_eV": -0.03, "film's_furthest_atom_from_its_first_place_Å": 3.77}}], "level_(+1/−1)_from_the_conduction_edge_eV": {"r²SCAN": 0.53, "HSE06": 0.21, "DD-PBE0": -0.26, "HISS": -0.35, "HSE06, relaxed": 0.17}, "that_level_with_each_form_at_−1_eV": {"searched as H⁻ on metal": {"r²SCAN": 0.54, "HSE06": 0.21, "DD-PBE0": -0.26, "HISS": -0.35, "HSE06, relaxed": 0.18}, "searched as a hydroxyl beside two trapped electrons": {"r²SCAN": 0.53, "HSE06": 0.21, "DD-PBE0": -0.24, "HISS": -0.26, "HSE06, relaxed": 0.17}}, "that_level_with_the_lower_forms_one_hop_away_eV": {"r²SCAN": 0.41, "HSE06": 0.05, "DD-PBE0": -0.38, "HISS": -0.37, "HSE06, relaxed": 0.01}, "stable_charge_at_the_conduction_edge,_before_any_hop": {"r²SCAN": "+1", "HSE06": "+1", "DD-PBE0": "−1", "HISS": "−1", "HSE06, relaxed": "+1"}, "those_methods_agree_on_it": false, "notes": ["At charge +1, the film doesn't go back once the defect is undone, but in r²SCAN stays 0.52 eV over where it began.", "In the first form at −1, the film doesn't go back once the defect is undone, but in r²SCAN stays 0.08 eV over where it began.", "In the second form at −1, the film doesn't go back once the defect is undone, but in r²SCAN stays 0.29 eV over where it began."], "note_on_the_runs": "A run of rough relaxations has up to four, with the time of all and the steps of the longest.", "run_times": ["rough r²SCAN relaxations of a search, in our DFT code, 60 runs (174 to 175 atoms): 66 to 2,410 s each on 4 vCPUs (AMD EPYC, Intel Xeon).", "relaxations with a learned potential, and not DFT, 2 runs (175 atoms): 7 s each on one shared H100.", "r²SCAN relaxation and single point, in our DFT code, 7 runs (174 to 175 atoms): 147 to 406 s each on 8 vCPUs (AMD EPYC, Intel Xeon).", "single points in HSE06, DD-PBE0, HISS, with the search for lower states, in our DFT code, 3 runs (174 to 175 atoms): 50 to 74 s each on one H100.", "HSE06 relaxation and single point, in our DFT code, 4 runs (174 to 175 atoms): 25 to 35 s each on one H100.", "r²SCAN force constants by finite differences, in our DFT code, 3 runs (175 atoms): 224 to 1,016 s each on 8 vCPUs (AMD EPYC, Intel Xeon).", "the molecule H₂ in each method, in our DFT code (2 atoms): 59 s on one H200.", "single points in HSE06, DD-PBE0, HISS, with the search for lower states, in our DFT code (175 atoms): 2,774 s on 16 vCPUs (Intel Xeon).", "single points in r²SCAN, HSE06, DD-PBE0, HISS, with the search for lower states, in our DFT code (174 atoms): 141 s on one H100.", "single points in HSE06, with the search for lower states, in our DFT code (174 atoms): 43 s on one H100."]}